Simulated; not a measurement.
{"material": "amorphous Hf₈₂W₁₈ oxide", "family": "optical oxide films and glasses", "design": {"base": "Hf", "second": "W", "second_percent": 18, "third": null, "third_percent": 0, "fourth": null, "fourth_percent": 0}, "nominal_atomic_percent": {"Hf": 25.79, "O": 68.55, "W": 5.66}, "method": "One cell of this glass, which learned potentials quenched from the melt and DFT then relaxed. One cell's values scatter about the glass's. Springs kept the hot anions from pairing. So fast a quench leaves more disorder than a real glass has, and the composition may really crystallise or unmix. VASP then calculated the cells in r²SCAN+rVV10 at one k-point, without spin. A cell counts as relaxed if no force is over 0.15 eV/Å. A learned potential proposes how the ions follow a strain or a field, and directions in which it slides are pinned. That can leave one cell's modulus a fifth too high. The moduli are Voigt's averages, an upper bound. Neighbours are counted within 1.32 times the cation's usual distance to its three nearest anions, and their means are over the cations. The mean bond length averages each kind of bond's median. The formation energy is from the elements' crystals and molecules, whose runs had their own cutoff and k-meshes, with no correction. The electrons' responses are plain r²SCAN's. The spectrum is of independent electrons on a finer mesh, with the empty bands raised by HSE06's shift. Tauc's line is fitted where α is 30,000 to 200,000 per cm, and no gap is given where it ends well below the cells' lowest transitions. The index is at 633 nm, from ε∞ in a finite field, with that spectrum's dispersion.", "check_against_measurements": {"summary": "Against measurements on dense films and bulk glasses of oxides and oxynitrides, this method's mean error, and its root-mean-square error in a change, were: density 1% low and 5% (45 cases); Young's modulus 18% low and 21% (29 cases); index 1% high and 3% (34 cases); dielectric constant κ 3% low and 37% (76 cases); Tauc gap 13% low and 23% (31 cases, and 1 with no value). Over amorphous materials of all sorts, they were 1% high and 2% for 50 bond lengths, and 1% high and 13% for 53 coordination numbers. No formation energy or thermal conductivity was compared.", "properties": {"density": {"bar": "met", "least_change_taken_as_resolved": "12%"}, "Young's modulus": {"bar": "missed, with an error in a change of 21% (23% among films), against a bar of 11% and 64% for predicting no change", "least_change_taken_as_resolved": "26%"}, "refractive index": {"bar": "missed, with an error in a change of 4.1% among films, against a bar of 3.5% and 19% for predicting no change", "least_change_taken_as_resolved": "7%"}, "dielectric constant κ": {"bar": "missed, with an error in a change of 37% (45% among films), against a bar of 15% and 90% for predicting no change", "least_change_taken_as_resolved": "57%"}, "Tauc gap": {"bar": "missed, with an error in a change of 23%, against a bar of 9% and 39% for predicting no change", "least_change_taken_as_resolved": "26%"}, "mean bond length": {"bar": "missed, with an error in a change of 2.7% among films, against a bar of 2% and 22% for predicting no change", "least_change_taken_as_resolved": "4%"}, "mean coordination number": {"bar": "missed, with an error in a change of 13% (15% among films), against a bar of 10% and 69% for predicting no change", "least_change_taken_as_resolved": "17%"}}}, "atoms_in_the_cell": {"Hf": 26, "O": 67, "W": 5}, "density_g_per_cm3": 8.773, "youngs_modulus_gpa": 129.387, "mean_coordination": 6.129, "mean_bond_length_angstrom": 2.067, "formation_energy_ev_per_atom": -3.438, "static_dielectric_constant": 17.788, "refractive_index": 2.089, "tauc_gap_ev": 4.304, "bulk_modulus_gpa": 99.348, "shear_modulus_gpa": 50.426, "electronic_dielectric_constant": 4.209, "hse06_gap_between_levels_at_gamma_ev": 4.296, "failures": [], "structure_from_the_learned_potential": {"cubic_cell_side_angstrom": 10.833, "positions_angstrom": {"Hf": [[3.837, 1.443, 9.758], [0.223, 9.478, 3.798], [6.656, 4.078, 1.553], [5.748, 10.673, 7.685], [9.007, 5.002, 6.792], [8.147, 6.579, 3.411], [6.153, 0.854, 4.597], [6.657, 7.154, 0.274], [2.717, 0.424, 6.132], [0.463, 9.449, 7.776], [0.541, 10.236, 0.441], [3.845, 9.051, 10.705], [8.814, 2.422, 10.494], [3.636, 4.898, 0.321], [5.919, 3.778, 8.611], [0.751, 2.926, 1.317], [8.521, 8.933, 5.996], [9.516, 5.812, 10.461], [3.533, 7.607, 6.436], [9.159, 0.985, 2.604], [3.259, 10.724, 2.648], [0.266, 2.344, 4.906], [2.885, 4.14, 6.16], [6.09, 4.566, 5.331], [6.233, 7.319, 7.947], [3.417, 3.093, 3.131]], "O": [[4.098, 7.373, 4.247], [9.897, 3.448, 5.907], [7.479, 0.274, 3.286], [10.047, 2.403, 8.8], [3.18, 7.159, 8.344], [6.615, 7.596, 2.297], [0.675, 0.147, 9.181], [2.276, 4.264, 1.686], [2.065, 1.692, 2.359], [7.212, 10.567, 6.106], [8.005, 7.282, 7.008], [6.1, 5.709, 9.107], [10.115, 3.915, 0.296], [5.221, 6.326, 6.455], [6.586, 5.014, 3.28], [5.051, 8.819, 7.021], [4.273, 3.473, 9.875], [5.705, 1.639, 8.746], [7.224, 4.107, 7.094], [8.21, 7.322, 9.819], [4.44, 9.025, 1.869], [7.312, 9.218, 0.39], [1.9, 8.936, 10.147], [10.59, 9.274, 5.861], [10.027, 9.1, 10.42], [10.426, 2.719, 2.979], [9.204, 8.259, 4.076], [4.741, 3.407, 1.653], [8.119, 5.765, 1.239], [10.005, 10.045, 2.098], [4.472, 1.414, 3.385], [2.348, 9.354, 6.799], [7.252, 3.609, 10.256], [2.409, 2.309, 5.182], [8.314, 0.502, 9.93], [4.69, 0.685, 6.181], [4.612, 3.817, 7.016], [5.45, 5.615, 0.804], [4.401, 10.347, 9.215], [6.555, 2.716, 4.842], [9.288, 9.511, 7.952], [9.527, 5.115, 8.669], [3.42, 0.243, 0.566], [4.139, 4.347, 4.51], [7.989, 2.431, 1.568], [1.415, 3.477, 7.498], [7.942, 5.591, 5.12], [2.116, 5.127, 9.69], [10.114, 5.787, 3.312], [1.346, 4.303, 4.347], [2.261, 6.05, 5.921], [0.715, 0.992, 6.756], [0.616, 7.531, 8.344], [2.836, 1.338, 8.056], [5.322, 7.982, 9.909], [1.234, 7.59, 3.929], [3.15, 6.974, 0.223], [2.069, 10.493, 4.349], [10.397, 1.284, 0.717], [0.357, 6.695, 0.028], [4.846, 9.98, 4.105], [6.744, 8.127, 4.686], [1.736, 2.318, 10.17], [6.977, 9.3, 8.54], [10.469, 6.268, 5.959], [1.609, 9.628, 2.033], [10.226, 0.578, 4.31]], "W": [[8.353, 9.538, 9.795], [5.365, 8.347, 3.525], [0.615, 6.018, 4.521], [1.81, 6.907, 9.638], [0.922, 2.005, 8.471]]}}, "structure_relaxed_by_dft": {"cubic_cell_side_angstrom": 10.787, "positions_angstrom": {"Hf": [[3.782, 1.457, 9.743], [0.191, 9.403, 3.778], [6.608, 4.032, 1.522], [5.765, 10.659, 7.706], [9.014, 4.934, 6.725], [8.211, 6.453, 3.336], [6.078, 0.842, 4.6], [6.641, 7.165, 0.338], [2.732, 0.406, 6.112], [0.475, 9.393, 7.742], [0.645, 10.226, 0.439], [3.811, 9.011, 10.687], [8.761, 2.392, 10.431], [3.623, 4.898, 0.328], [5.896, 3.769, 8.575], [0.692, 2.936, 1.323], [8.477, 8.931, 5.975], [9.467, 5.784, 10.384], [3.559, 7.575, 6.381], [9.05, 0.924, 2.584], [3.167, 10.697, 2.661], [0.281, 2.244, 4.832], [2.897, 4.09, 6.124], [6.092, 4.553, 5.301], [6.23, 7.303, 7.951], [3.357, 3.103, 3.127]], "O": [[4.167, 7.292, 4.174], [9.904, 3.383, 5.838], [7.359, 0.176, 3.261], [9.962, 2.387, 8.713], [3.174, 7.08, 8.276], [6.637, 7.569, 2.374], [0.711, 0.163, 9.128], [2.246, 4.242, 1.665], [1.973, 1.693, 2.416], [7.193, 10.603, 6.139], [7.991, 7.279, 6.971], [6.039, 5.69, 9.09], [10.035, 3.905, 0.29], [5.243, 6.324, 6.416], [6.628, 4.955, 3.252], [5.007, 8.805, 7.076], [4.239, 3.477, 9.832], [5.69, 1.662, 8.756], [7.222, 4.087, 7.063], [8.161, 7.306, 9.765], [4.497, 9.116, 1.85], [7.354, 9.193, 0.442], [1.884, 8.88, 10.029], [10.547, 9.191, 5.835], [10.053, 9.116, 10.346], [10.304, 2.671, 2.96], [9.136, 8.176, 4.039], [4.697, 3.387, 1.629], [8.096, 5.75, 1.224], [9.99, 10.006, 2.06], [4.436, 1.419, 3.338], [2.351, 9.294, 6.752], [7.248, 3.647, 10.214], [2.438, 2.276, 5.166], [8.24, 0.502, 9.849], [4.692, 0.722, 6.216], [4.621, 3.805, 6.975], [5.427, 5.622, 0.846], [4.438, 10.349, 9.294], [6.555, 2.686, 4.815], [9.259, 9.503, 7.916], [9.528, 5.094, 8.597], [3.076, 0.22, 0.529], [4.164, 4.326, 4.476], [7.901, 2.36, 1.534], [1.422, 3.469, 7.455], [7.939, 5.586, 5.094], [2.096, 5.085, 9.659], [10.155, 5.706, 3.245], [1.42, 4.229, 4.277], [2.294, 6.001, 5.853], [0.733, 0.964, 6.716], [0.592, 7.46, 8.263], [2.843, 1.336, 8.025], [5.311, 7.961, 9.916], [1.272, 7.567, 3.932], [3.127, 6.954, 0.218], [1.942, 10.523, 4.337], [10.341, 1.282, 0.693], [0.342, 6.678, 0.013], [4.617, 9.949, 4.18], [6.659, 8.338, 4.783], [1.681, 2.357, 10.118], [6.958, 9.25, 8.531], [10.469, 6.21, 5.901], [1.61, 9.479, 2.054], [10.066, 0.526, 4.313]], "W": [[8.36, 9.485, 9.756], [5.379, 8.395, 3.541], [0.691, 5.964, 4.484], [1.791, 6.867, 9.562], [0.896, 1.998, 8.423]]}}, "run_times": ["melt and quench on the learned potential PET-MAD-S 1.6 (with VASP's single points, to correct its pressure), 2 runs (102 atoms): 9,828 to 10,157 s each on 4 vCPUs (AMD EPYC).", "r²SCAN+rVV10 relaxation in VASP, 6 runs (98 to 102 atoms): 421 to 1,506 s each on 16 vCPUs (AMD EPYC, Intel Xeon).", "r²SCAN response to a field in VASP, 4 runs (98 to 102 atoms): 1,253 to 3,236 s each on 16 vCPUs (AMD EPYC, Intel Xeon).", "r²SCAN+rVV10 force constants in VASP, 4 runs (98 to 102 atoms): 742 to 1,109 s each on 16 vCPUs (AMD EPYC).", "r²SCAN+rVV10 elastic constants in VASP, 6 runs (98 to 102 atoms): 1,043 to 2,907 s each on 16 vCPUs (AMD EPYC, Intel Xeon).", "HSE06 levels in VASP, 4 runs (98 to 102 atoms): 247 to 377 s each on 16 vCPUs (Intel Xeon).", "r²SCAN optical spectrum in VASP, 4 runs (98 to 102 atoms): 633 to 1,374 s each on 16 vCPUs (AMD EPYC, Intel Xeon).", "melt and quench on the learned potential PET-MAD-S 1.6, 4 runs (98 to 102 atoms): 9,633 to 11,331 s each on 4 vCPUs (AMD EPYC).", "r²SCAN response to a field in VASP (again, by damped steps, as the Born charges had missed their sum rule) (102 atoms): 4,124 s on 16 vCPUs (AMD EPYC)."]}